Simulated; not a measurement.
{"fragment": "IrI", "formula": "IrI", "face": "IrAl(110)", "about": "Part of a network of reactions for the thermal atomic layer deposition of IrAl on itself. The slab was cut from the crystal at rev-vdW-DF2's lattice (a = 3.006 Å), and is 6.5 Å thick, with its lowest 50% of atoms held and Al and Ir outermost. In rev-vdW-DF2 it had the lowest surface energy, by only 1 to 3%, of 8 endings of 5 low-index faces that aren't polar, each in its smallest cell, at chemical potentials midway between those of the film's equilibria with its two neighbouring solids. In rev-vdW-DF2's tests of this slab with Cl, CO and an adatom, a finer k-mesh than the energies' moved an energy of adsorption by up to 0.04 eV (2.2%), a wider cell (where the site was the same) by 0.02 eV (1.0%), and more held layers by 0.08 eV (4.1%), where the percentages are of those energies' mean size.", "method": "Plane-wave PAW DFT. rev-vdW-DF2 made the structures and vibrations, from starts that learned potentials proposed, and r²SCAN+rVV10, optB88-vdW and RPBE are single points on those structures. optB88-vdW is close kin to rev-vdW-DF2, so their agreement shows little, and RPBE has no dispersion, so it binds large fragments too weakly. A star marks what is adsorbed. Each fragment is alone in its cell on a clean face, where a film that grows is crowded and rough. Energies are electronic, with no zero-point energy unless they say so. The slab is Al32Ir32, with its lowest 32 atoms held, in a cell of 1.02 nm² by 22.5 Å, with a dipole correction. Its k-mesh is 2×2 shifted for structures and 3×3 for energies, which are extrapolated from a Gaussian smearing of 0.2 eV. Each energy had a search for lower electronic states. rev-vdW-DF2's also tested for a magnet, and the other methods have spin only where it found one. Free molecules and solids were relaxed in rev-vdW-DF2 too, in cells and meshes of their own, and each method has one cutoff for them and the slab. Atoms count as bonded within 1.22 times the sum of their covalent radii plus 0.1 Å, and hollows of different stacking aren't told apart. Wavenumbers are with the slab held still, so by the reduced mass the stretch of a bond to one of its atoms is too low, by up to about half where that atom is much the lighter.", "search": "The learned potential PET-MAD relaxed 40 starts, which were made by docking it at random sites. It then tried 16 changes to the lowest. Another learned potential relaxed 48 more starts. DFT relaxed 4 of the proposed structures.", "known_errors": ["Against 9 binding energies of H, O and small molecules on Ru, Rh and Ir, derived from measurements, the mean absolute error was 0.33 eV (29% of the mean size) in rev-vdW-DF2, 0.49 (43%) in r²SCAN+rVV10, 0.33 (29%) in optB88-vdW and 0.29 (25%) in RPBE. In rev-vdW-DF2, all of them were too strong. RPBE's error is mostly that of NH₃ and two alkanes, which it binds too weakly or not at all. In rev-vdW-DF2, 7 differences between them of over 0.2 eV (0.61 on average) were 25% off, and 100% had the right sign. So rev-vdW-DF2 missed our pass mark (0.2 eV and 25%, with differences under 50% off and 85% right in sign). Trends between faces are barely tested. No measured case had a halogen, a precursor or a large ligand, or was on Mo or a compound.", "In all 26 whole reactions that were checked against tabulated enthalpies (of metal halides, carbonyls and RuO₄), all four methods put the way from the gaseous precursor to the film too far uphill, by a mean 1.6 to 1.9 eV a molecule (47% to 57% of the mean size). Their spread doesn't show this error, and how it's shared among the steps is unknown.", "A random 75 early fragments were searched again, about three times as hard and from another seed. In rev-vdW-DF2 that found a state over 0.1 eV lower (3% of a mean formation energy) in 6 of them, by at most 0.8 eV. The larger ones among them had had about 50 to 65 starts on PET-MAD, where later ones have 112."], "formation_energy_eV": {"reaction": "Ir(solid) + HI(g) → IrI* + 0.5 H2(g)", "rev-vdW-DF2": -0.26, "r²SCAN+rVV10": -0.31, "optB88-vdW": -0.44, "RPBE": -0.13, "range": "0.31 eV, 109% of their mean size (0.18 eV without RPBE)", "signs": "agree"}, "in_rev-vdW-DF2": {"bonded": "Ir to 2 Al and 2 Ir", "bonds_to_the_slab_Å": {"Ir1–Al(s)": [2.36, 2.36], "Ir1–Ir(s)": [2.64, 2.64]}, "own_bonds_Å": {"Ir1–I2": 2.51}, "bader_charge_e": -1.18, "bader_charges_e": {"Ir1": -1.03, "I2": -0.15}, "work_function_eV": {"clean": 5.22, "with_it": 5.38}, "d_band_centre_of_the_bonded_atoms_when_clean_eV": -1.69, "largest_move_of_a_slab_atom_Å": 0.33, "wavenumbers_cm-1": "18 21 91 103 141 225", "poses_and_their_eV_above_it_on_the_structures_mesh": [["Ir to 2 Al and 2 Ir", 0.0], ["Ir to 2 Al and 2 Ir; I to 1 Al and 1 Ir", 0.02], ["Ir to 2 Al and 2 Ir; I to 1 Ir", 0.13]], "structure_Å": "Ir1 0.00 0.00 1.46; I2 0.00 0.00 3.97; Al(s) -1.06 -1.50 -0.03; Al(s) 1.06 1.50 -0.03; Ir(s) -1.69 1.19 -0.18; Ir(s) 1.69 -1.19 -0.18"}, "run_times": ["a search for a fragment's poses with the learned potential PET-MAD (66 atoms): 52 s on 16 vCPUs (AMD EPYC).", "relaxations with a learned potential, and not DFT (66 atoms): 5 s on one shared H100.", "rev-vdW-DF2 relaxation of a slab, 5 runs (64 to 66 atoms): 18 to 122 s each on 16 vCPUs (AMD EPYC, Intel Xeon).", "rev-vdW-DF2 single point on a slab, with a search for lower electronic states, 4 runs (64 to 66 atoms): 18 to 492 s each on 16 vCPUs (AMD EPYC, Intel Xeon).", "r²SCAN+rVV10 single point on a slab, with a search for lower electronic states, 2 runs (64 to 66 atoms): 67 to 390 s each on 16 vCPUs (AMD EPYC, Intel Xeon).", "optB88-vdW single point on a slab, with a search for lower electronic states, 2 runs (64 to 66 atoms): 24 to 33 s each on 16 vCPUs (AMD EPYC).", "RPBE single point on a slab, with a search for lower electronic states, 2 runs (64 to 66 atoms): 18 to 23 s each on 16 vCPUs (AMD EPYC).", "rev-vdW-DF2 force constants of an adsorbate by finite differences in the DFT code (66 atoms): 324 s on 16 vCPUs (Intel Xeon)."]}